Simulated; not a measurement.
{"formula": "CdSnAsP", "space_group": "I2_12_12_1", "property": "point defect", "of": {"defect": "Al on Sn's site"}, "method": {"name": "r²SCAN+rVV10 supercell at one k-point, searched from several starting structures in PBEsol, corrected for its size, and set against HSE06's band edges", "program": "VASP 6.6.1, with our DFT code for the band edges and the permittivity, and pydefect 0.10.1 for the correction", "known_error": "Twenty-four acceptors' levels were 0.26 eV from measured ones on average, and mostly too deep; formation energies were 0.5 eV off for Schottky and Frenkel pairs, nearly all in halides, and a like calculation of neutral oxygen vacancies was 0.8 eV off."}, "notes": ["Charges from +1 to −1 were calculated, in a supercell of 48 atoms whose images lie 11.2 Å apart. There, at one mean-value k-point, away from Γ, VASP relaxed eight defect structures with PBEsol, and then, with r²SCAN+rVV10, the best at each charge that the defect held. A relaxation stops, often at its first step in the second functional, once it is predicted to gain under 4 meV more in the first or 8 meV in the second, and that gain is counted. One that runs out of steps may have up to 50 meV left. The size correction (after Kumagai and Oba) uses a static permittivity of 13.5 to 14.3 by axis, from our DFT code's perturbation theory with r²SCAN. That functional gives this crystal a direct gap of only 0.42 eV, so the permittivity is a rough one, from a coarse k-mesh that avoids the points of high symmetry.", "Only the nearest neighbours are listed, so longer bonds may be left out."], "caution": "Some of these results are doubtful; see the notes after them.", "structure": {"cell": {"a": 5.967, "b": 6.04, "c": 11.78}, "sites": [["Cd", "4c", 0, 0.25, 0.1157], ["Sn", "4c", 0, 0.25, 0.6237], ["As", "4a", 0.2479, 0, 0.25], ["P", "4b", 0.25, 0.5122, 0]], "relaxed_in": "r²SCAN+rVV10", "starting_structure": "a calculated one, made by putting other elements into a structure from the Materials Project or the Crystallography Open Database and relaxing it with the learned potential PET-OMat"}, "values": {"host_band_gap_eV": 0.75, "stable_charges": [0, -1], "transition_levels": [{"charges": "0/-1", "above_valence_band_eV": 0.03, "below_conduction_band_eV": 0.72, "kind": "shallow acceptor"}], "formation_energy_with_fermi_level_at_valence_band_top_eV": {"+1": 1.39, "0": 0.88, "-1": 0.91}, "formation_energy_with_fermi_level_in_mid_gap_eV": 0.53, "growth_for_these_energies": {"favours_the_defect": "most", "chemical_potentials_from_elements_at_0_K_eV": {"Al": -1.23, "Sn": -0.12}, "in_equilibrium_with": ["solid CdSnAs₂ from the Materials Project", "solid AlP from the Materials Project", "solid Cd₃As₂ from the Materials Project", "solid CdP₂ from the Materials Project"]}}, "ground_state": {"method": "r²SCAN+rVV10", "program": "our DFT code", "energy_above_hull_meV_per_atom": 4, "magnetic_order": "none"}, "notes_on_the_results": {"notes": ["Aligned by the mean electrostatic potential, HSE06's valence-band top lies 0.19 eV below r²SCAN+rVV10's, and its conduction-band bottom 0.17 eV above r²SCAN+rVV10's, whose gap is 0.39 eV with the supercell's settings. These values leave out spin–orbit coupling, which narrows the ground state's gap by 0.04 eV. Unless it is said below, a deep level stays put while those edges move, so its depth changes by that edge's shift.", "The level (0/−1) is shallow: no deeper state of its hole was found by a search that began in PBEsol, and a hydrogen-like model with a calculated band mass of 0.38 free-electron masses binds it by roughly 0.027 eV. No positive state was found to be stable in the gap (though the crossing (+1/−1) lies only 0.24 eV inside the valence band).", "At a charge of −1, it has 2 P at 2.37 Å and 2 As at 2.45 Å, where Sn had 2 P at 2.53 Å and 2 As at 2.60 Å.", "At a charge of +1 it or the atoms near it can rearrange, but the best such structure that was found misses being stable by 0.51 eV where it comes nearest: it has 2 P at 2.37 Å and 2 As at 2.38 Å, where Sn had 2 P at 2.53 Å and 2 As at 2.60 Å, and lies 0.4 Å off the site, and 2 P atoms have moved 1.0 Å off their sites.", "These energies put the crystal 4 meV per atom above its competing phases of other formulas, which is within the functional's error, so it is taken as level with them, which narrows the chemical potentials' range or fixes them.", "Another form of this crystal is 2 meV per atom lower, so this one may be unstable to a distortion that this supercell can't hold.", "The remaining notes are on the crystal's structure and ground state.", "In r²SCAN+rVV10, a gap as narrow as this crystal's is often half the real one, or less."]}, "run_times": {"this_property": ["Our DFT code, r²SCAN single point, 2 runs (8 atoms): 11 s (48 k-points) and 15 s (200 k-points) on 4 vCPUs (AMD EPYC).", "Our DFT code, r²SCAN single point with band energies (8 atoms, 135 k-points, bands at 115 k-points): 12 s on 16 vCPUs (AMD EPYC).", "Our DFT code, r²SCAN single point with band energies, 2 runs (8 atoms, bands at 4 k-points): 9 s (5×5×5 k-mesh) and 16 s (135 k-points) on 4 vCPUs (AMD EPYC).", "Our DFT code, HSE06 single point (8 atoms, 75 k-points): 52 s on 16 vCPUs (AMD EPYC).", "Our DFT code, r²SCAN DFPT permittivity and Born charges with their ground state (8 atoms, 48 k-points): 4.8 min on 4 vCPUs (AMD EPYC).", "Our DFT code, r²SCAN DFPT Γ-point phonons with their ground state (8 atoms, 48 k-points): 12 min on 16 vCPUs (AMD EPYC).", "pydefect, finite-size charge corrections, 7 runs: 2 to 3 s each on 4 vCPUs (AMD EPYC), summing to 15 s.", "Its runs, timed or not, include those on the perfect crystal, and any on an element, but not those behind its hull of competing phases."]}}